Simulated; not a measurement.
{"material": "amorphous Ta₃₁Ti₂₇Zr₂₇Y₁₅ oxide", "nominal_atomic_percent": {"O": 67.53, "Ta": 10.06, "Ti": 8.77, "Y": 4.87, "Zr": 8.77}, "how_its_cells_were_made": "The learned potential PET-MAD-S 1.6 cooled 6 melts of about 100 atoms (starting temperature 4000 to 4500 K) at 88 to 99 K/ps, with its pressure corrected to DFT's, to 45% of their starting temperature, and then to 300 K in a few ps. VASP, in r²SCAN+rVV10 without spin, then relaxed each glass's atoms and volume at 0 K. Springs kept the hot anions from pairing. So fast a quench leaves more disorder than a real glass has, and the composition may really crystallise or unmix.", "cell": "Number 1 of 6. One cell's values scatter about the glass's.", "atoms_in_the_cell": {"O": 67, "Ta": 10, "Ti": 9, "Y": 4, "Zr": 9}, "structure": {"method": "A learned potential's quench, last relaxed in r²SCAN+rVV10 by our DFT code.", "cubic_cell_side_angstrom": 10.778, "positions_angstrom": {"O": [[4.62, 1.77, 4.43], [2.47, 6.96, 3.57], [5.52, 0.42, 8.39], [3.65, 3.26, 2.29], [2.7, 10.64, 2.45], [9.43, 3.21, 8.37], [2.99, 3.97, 4.99], [10.04, 4.53, 2.88], [3.39, 2.14, 6.69], [3.9, 5.62, 1.33], [4.48, 3.36, 10.55], [0.69, 1.48, 6.74], [6.92, 8.04, 1.37], [0.16, 3.6, 5.05], [2.95, 7.84, 8.63], [7.04, 3.06, 9.84], [7.13, 8.41, 9.18], [9.94, 1.69, 3.23], [7.83, 5.79, 8.66], [7.84, 0.29, 2.77], [6.42, 2.26, 6.68], [3.03, 0.36, 10.53], [3.54, 8.39, 1.29], [10.57, 10.71, 1.24], [6.64, 7.7, 5.11], [6.59, 5.31, 0.91], [9.21, 8.76, 0.01], [3.11, 5.47, 9.57], [1.66, 4.71, 2.87], [0.05, 6.51, 8.53], [4.62, 4.1, 7.75], [6.48, 0.14, 5.1], [4.52, 9.23, 3.7], [9.61, 4.89, 10.62], [4.87, 7.18, 10.37], [5.47, 9.85, 10.73], [1.31, 8.54, 10.65], [4.89, 1.02, 1.8], [6.55, 9.3, 7.0], [9.91, 6.9, 1.76], [8.07, 2.98, 1.71], [2.14, 9.55, 4.99], [5.58, 4.19, 3.8], [1.81, 4.41, 7.33], [9.85, 2.13, 0.01], [1.97, 2.71, 9.77], [1.85, 1.9, 4.13], [1.27, 2.55, 1.45], [8.85, 0.34, 5.86], [5.18, 6.71, 3.15], [10.62, 6.49, 4.65], [0.46, 9.04, 7.04], [0.85, 8.42, 2.63], [8.37, 0.63, 8.27], [8.09, 2.88, 4.66], [0.1, 0.23, 9.19], [9.07, 7.88, 6.69], [7.32, 5.38, 5.98], [7.88, 0.43, 0.14], [1.52, 6.04, 0.75], [1.93, 7.03, 6.44], [2.93, 10.45, 7.89], [7.87, 5.64, 3.48], [4.6, 5.65, 5.54], [4.25, 8.68, 6.33], [9.82, 5.26, 6.72], [5.35, 6.71, 7.89]], "Ta": [[7.39, 9.26, 0.01], [2.44, 9.06, 6.84], [9.54, 5.07, 8.77], [10.74, 7.0, 6.67], [6.86, 0.5, 7.09], [0.63, 6.43, 2.91], [2.78, 7.18, 10.62], [8.99, 1.24, 1.55], [1.75, 2.98, 6.16], [0.6, 2.97, 3.21]], "Ti": [[5.46, 6.85, 1.34], [4.03, 10.35, 1.01], [5.6, 9.2, 5.12], [6.3, 5.91, 4.49], [8.08, 1.1, 4.41], [10.74, 8.8, 0.99], [3.52, 1.55, 3.13], [8.47, 2.11, 9.51], [2.68, 8.94, 3.37]], "Y": [[3.88, 1.91, 8.82], [5.74, 5.01, 9.45], [5.81, 3.08, 1.53], [4.95, 8.97, 8.68]], "Zr": [[3.65, 5.21, 3.48], [1.05, 1.11, 10.62], [2.63, 4.07, 0.47], [9.05, 4.62, 4.9], [4.92, 3.38, 5.77], [10.31, 0.07, 7.34], [3.4, 5.88, 7.46], [8.61, 5.22, 1.55], [7.22, 7.27, 7.17]]}}, "density": {"method": "The volume that VASP's r²SCAN+rVV10 gave after the learned potential's quench.", "known_error": "It was 4% from the measured density (root mean square) in 45 oxide glasses and dense films.", "g_per_cm3": 5.95}, "thermal_conductivity": {"method": "Calculated by the harmonic theory of Allen and Feldman, in r²SCAN+rVV10 without spin, by our plane-wave PAW DFT code. That relaxed the cell's atoms again at its volume, to 0.003 eV/Å, and found its force constants by perturbation theory, at 500 eV and Γ. They were interpolated to 4×4×4 wavevectors, with the long-ranged forces of the Born charges. A mode's diffusivity sums its couplings to the others by the heat flux, and we gave that sum's delta function a Gaussian's standard deviation of 1.2 meV, which is four spacings of the lower half of the modes. The modes have Bose–Einstein statistics, and the structure is frozen at every temperature. Anharmonicity, the long free paths of sound waves, any electrons' heat and a film's interfaces are left out.", "known_error": "It usually reads low, and it failed its check on films. For about 55 bulk oxide glasses at room temperature, it gave a median 0.8 of the measured value, and 0.65 to 1.1 for eight in ten. About a quarter of those were measured as diffusivities, which we multiplied by our own heat capacities. For 19 oxide and nitride films the median was 0.8 too, but that range was 0.5 to 1.6, and it predicted the changes between one laboratory's films no better than assuming none. In–Zn and In–Ga–Zn oxides read 0.45 to 0.75, and no oxide of Hf or Zr could be checked. Other temperatures are nearly unchecked, and the cold values can be much lower still, as Si₃N₄'s was at 100 K.", "at_300_k_w_per_m_k": 0.863, "along_x_y_and_z_at_300_k_w_per_m_k": [0.901, 0.807, 0.882], "by_temperature_w_per_m_k": {"100 K": 0.404, "150 K": 0.576, "200 K": 0.703, "250 K": 0.796, "300 K": 0.863, "400 K": 0.949, "500 K": 0.997, "600 K": 1.03}}, "dielectric_response": {"method": "Perturbation theory in r²SCAN+rVV10 by our DFT code, on a shifted 2×2×2 mesh, with the ions' part from the harmonic modes at Γ. One soft mode can dominate that part in a cell.", "known_error": "These weren't themselves checked against measurements. In 356 oxide cells both constants were a median 2% above those of a method in VASP, whose static constant erred by about 25% against measured oxides. That one was 1.6 to 1.8 times too high for five of nine films with much La or Zr, and only 0.4 to 0.6 of the four highest measured constants, those of Nb₂O₅, SrTa₂O₆, LaLuO₃ and a bismuth borate.", "electronic_dielectric_constant": 4.67, "static_dielectric_constant": 27.5, "mean_born_charges_e": {"O": -2.54, "Ta": 6.06, "Ti": 4.99, "Y": 4.03, "Zr": 5.42}}, "run_times": ["r²SCAN+rVV10 relaxation, perturbation theory with a field and Allen–Feldman sums in our DFT code (99 atoms): 621 s on 16 vCPUs (AMD EPYC)."]}